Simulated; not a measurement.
{"formula": "Ti2NbN", "space_group": "R-3m", "property": "electric field gradients and quadrupole couplings", "method": {"name": "r²SCAN", "program": "dft", "known_error": "In our tests on 74 crystals, 83 quadrupole couplings of various elements lay typically 10% from the measured ones, and within 25% four times in five, though small ones can be far off."}, "notes": ["The gradients are for atoms at rest. Vzz is the tensor's principal value of largest size. A coupling is the size of eQVzz/h, for the isotope's tabulated quadrupole moment Q (Stone, IAEA, INDC(NDS)-0833, 2021)."], "caution": "Some of these results are doubtful; see the notes after them.", "structure": {"cell": {"a": 2.961, "c": 21.903}, "sites": [["Ti", "6c", 0, 0, 0.2206], ["Nb", "3a", 0, 0, 0], ["N", "3b", 0, 0, 0.5]], "relaxed_in": "r²SCAN", "starting_structure": "a calculated one from the Alexandria database"}, "values": {"sites": {"Ti": {"Vzz_1e21_V_per_m2": -0.03}, "Nb": {"Vzz_1e21_V_per_m2": -2.24, "asymmetry": 0.0, "Vzz_axis": "along c", "isotope": "93Nb", "quadrupole_coupling_size_MHz": 17.4, "highest_NQR_line_MHz": 2.89}, "N": {"Vzz_1e21_V_per_m2": -0.15, "asymmetry": 0.0, "isotope": "14N", "quadrupole_coupling_size_MHz": 0.077, "highest_NQR_line_MHz": 0.057}}}, "ground_state": {"method": "r²SCAN", "program": "dft", "energy_above_hull_meV_per_atom": 67, "magnetic_order": "none"}, "notes_on_the_results": {"notes": ["By Löwdin's projections, Nb's d orbitals hold 4.39 electrons, and dxy + dx²−y² − (dxz + dyz)/2 − dz² is −0.07, with z along the axis of Vzz. These counts move charge from anions to cations, so they compare only between sites with like neighbours, and to about 0.03 electron. A positive imbalance makes Vzz more positive, but uneven p orbitals, which aren't counted, often outweigh it.", "At Ti and N, a coarser mesh of k-points may change the gradient by up to a quarter, or by 0.04 × 10²¹ V/m² where it is small.", "At Ti the asymmetry comes out as 0.00, and 49Ti's coupling and highest NQR line as 0.207 and 0.044 MHz. Only Vzz is given as a value, and it shows only that the gradient is near zero, since in a metal so small a one may be mostly the k-mesh's noise."]}, "run_times": {"this_property": ["r²SCAN single point with electric field gradients, 2 runs (4 atoms): 7 s (8,192 k-points) and 20 s (21,296 k-points) on 16 vCPUs (AMD EPYC).", "r²SCAN single point (4 atoms, 4,624 k-points): 21 s on 4 vCPUs (AMD EPYC).", "Together these used 8.6 vCPU-minutes."]}}